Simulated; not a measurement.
{"formula": "Ba3YRh2O9", "space_group": "P-3m1", "property": "magnetic ordering temperature, exchange couplings and magnons", "method": {"name": "r²SCAN linear response, with a classical Monte Carlo", "program": "The DFT code and UppASD 6.0.2"}, "notes": ["These values belong to the calculated collinear order, which may well not be the real one, and another order would have others.", "The spins are turned slightly, with all the electrons free to relax, and the energy is mapped on E = −Σ J e·e over pairs of unit vectors, so a positive J favours parallel spins.", "The Curie–Weiss temperature is much rougher than an ordering temperature, and can have the wrong sign where couplings compete.", "A coupling's neighbours are the number of such pairs that an atom of its first site has, on average.", "An element's sites are numbered as they come in the structure.", "The remaining notes are on the crystal's structure and ground state.", "Without a U, r²SCAN can turn an insulating oxide or halide with moments into a metal.", "r²SCAN can give a metal moments that are too large, or that the real one lacks, and can choose the wrong order."], "caution": "Some of these results are doubtful; see the notes after them.", "structure": {"cell": {"a": 5.805, "c": 7.141}, "sites": [["Ba", "1a", 0, 0, 0], ["Ba", "2d", "1/3", "2/3", 0.3243], ["Y", "1b", 0, 0, 0.5], ["Rh", "2d", "1/3", "2/3", 0.8411], ["O", "3e", 0.5, 0, 0], ["O", "6i", 0.1769, 0.8231, 0.6813]], "relaxed_in": "r²SCAN", "starting_structure": "a calculated one from the Alexandria database"}, "values": {"curie_temperature_K": 316, "mean_field_temperature_K": 605, "curie_weiss_temperature_K": 605, "model_keeps_the_order": true, "magnon_bandwidth_meV": 482, "spin_wave_stiffness_meV_Å2": 408, "exchange_stiffness_pJ_per_m": 2.4, "mean_spins_with_what_they_induce_μB": {"Rh": 1.5}, "chief_couplings": [{"pair": "Rh–Rh", "distance_Å": 4.05, "neighbours": 3, "J_meV": 54.2}, {"pair": "Rh–Rh", "distance_Å": 5.81, "neighbours": 6, "J_meV": -3.1}, {"pair": "Rh–Rh", "distance_Å": 5.91, "neighbours": 3, "J_meV": 4.7}]}, "ground_state": {"method": "r²SCAN", "program": "dft", "energy_above_hull_meV_per_atom": 11, "magnetic_order": "ferromagnetic"}, "notes_on_the_results": {"notes": ["An oxide or a halide without a gap is often a false metal, whose couplings can be far from the real crystal's.", "In this calculation it is a metal. The moment on O1 (0.24 μB) counts as induced, and not as a spin. Induced moments are by Hirshfeld's partitioning.", "All of one atom's couplings add up to: Rh +156 meV. The model fades them out between 12 and 24 Å, and each sum is of the faded ones, though the chief couplings are given whole.", "In the model this order is stable against every small turn, so no spiral, canting or other order lies lower.", "The magnons are from linear spin-wave theory without anisotropy. Their stiffness is the geometric mean of three principal values that run from 280 to 500 meV Å². The higher magnons would be broadened by the electrons' spin flips.", "The response is on a k-mesh of 525 points, with a smearing of 0.1 eV.", "A metal's distant couplings converge slowly. In our test on 142 metals of up to 16 atoms, by the force theorem, a k-mesh 1.5 times as fine, with the couplings faded out by 36 Å, changed the mean-field temperature by a median 1%. It changed those stiffnesses and magnon speeds that we would give as values by a median 3%, and one in ten by over 14%, and it reversed the order's stability against small turns in 9 of the metals.", "The remaining notes are on the crystal's structure and ground state.", "The Rh ions lie on a symmetry axis and, by a rough count from the net moment, may have their d level partly filled. Uniform strains that split it led to no clearly lower state, but no run started from a Jahn–Teller distortion that alternates from ion to ion. So r²SCAN could have missed a gap that needs such a distortion, or an order of the orbitals or charges.", "The ground state leaves out spin–orbit coupling, which is strong on Rh, and can change or remove the moments, and with them the order and any gap."]}, "run_times": {"this_property": ["r²SCAN single point with exchange couplings (15 atoms, 525 k-points, spin-polarised): 6.8 min on 8 vCPUs (Intel Xeon).", "UppASD, classical Heisenberg Monte Carlo temperature scan with the model's ground state and spin waves (2 spins and 552 couplings per cell, supercells of some thousands of spins): 3.1 min on 2 vCPUs (Intel Xeon).", "Together these used 61 vCPU-minutes."]}}